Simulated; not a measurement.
{"formula": "Fe6CoPt12", "space_group": "R-3", "property": "relaxed structure and formation energy", "method": {"name": "r²SCAN", "program": "our DFT code", "known_error": "On magnetic metals in our tests, it missed measured formation enthalpies by 0.08 eV per atom and volumes by 2% on average. Its competing phases and elements may have used any of our builds. Put on one zero, their energies agreed within 0.13 meV per atom in nine of ten, but about one magnetic run in fifty ended in another state."}, "notes": ["A learned potential took the relaxation's first steps, and DFT finished it. No distortion of lower symmetry was looked for, except any that an order of spins or orbitals brings, so the crystal may be unstable against one.", "The values with spin–orbit coupling rest on a further run, with no atom moved and the spins started along c. All the others leave it out. In our tests on six compounds, our DFT code and VASP differed by 0.01 eV per atom on average in the coupling's effect on the formation energy.", "The hull is built from a list of measured and predicted phases of these elements, in the same method. Most of those were relaxed by a learned potential and then loosely by DFT, which in a few left the potential's cell as it was.", "In our tests the cohesive energies of 22 transition metals missed by 0.4 eV per atom on average, and a compound carries its elements' errors in proportion.", "The states at the Fermi level are averaged over about 0.1 eV.", "A label such as Pt1 counts that element's sites, in the structure's order.", "The formation energy is relative to ferromagnetic bcc Fe, ferromagnetic fcc Co (lower in r²SCAN than its usual form) and fcc Pt.", "Our list of phases has no other structure of this formula, so none was compared.", "r²SCAN puts the magnetic metals Cr, Fe and Co too low in energy beside many of their compounds, so one that has been made can seem unstable, most of all where that element is among its competing phases. In our tests, the formation energies of CoSb, Co₂P, Zr₂Co, HfCo₂, FeGe, FeSi and Cr₃Si lay about 0.1 to 0.2 eV per atom above measured ones, but those of Pt's alloys with Cr or Fe (CrPt₃, FePt, FePt₃ and Fe₃Pt) lay about as far below.", "r²SCAN can give a metal moments that are too large, or that the real one lacks, and can choose the wrong order."], "structure": {"cell": {"a": 11.873, "c": 6.708}, "sites": [["Fe", "18f", 0.03, 0.2772, 0.3368], ["Co", "3a", 0, 0, 0], ["Pt", "18f", 0.0085, 0.1396, 0.6645], ["Pt", "18f", 0.0663, 0.5603, 0.6708]], "relaxed_in": "r²SCAN", "before_relaxation": {"source": "a calculated one from the Alexandria database", "space_group": "R-3", "cell": {"a": 11.945, "c": 6.707}, "sites": [["Fe", "18f", 0.0311, 0.2794, 0.3358], ["Co", "3a", 0, 0, 0], ["Pt", "18f", 0.0107, 0.1402, 0.6651], ["Pt", "18f", 0.0674, 0.5594, 0.6722]]}}, "values": {"formation_energy_eV_per_atom": -0.257, "energy_above_hull_meV_per_atom": 51, "cohesive_energy_eV_per_atom": 5.57, "band_gap_eV": 0.0, "states_at_fermi_level_per_eV_per_atom": 0.69, "unenhanced_sommerfeld_coefficient_mJ_per_K2_per_mol_of_atoms": 1.63, "density_g_per_cm3": 16.64, "volume_Å3_per_atom": 14.37, "magnetic_order": "ferromagnetic", "kind_of_order_is_decided_in_this_method": true, "net_moment_μB_per_formula_unit": 26.44, "formation_energy_with_spin_orbit_eV_per_atom": -0.24, "band_gap_with_spin_orbit_eV": 0.0, "states_at_fermi_level_with_spin_orbit_per_eV_per_atom": 0.69, "dimensions_of_bonding": 3, "is_polar": false, "nearest_neighbours_Å": {"Fe–Pt": 2.64, "Co–Pt": 2.76}, "neighbours": {"Fe": "9 Pt at 2.64 to 2.78 Å and 3 Fe (2 at 2.72 and 1 at 2.83 Å) [cuboctahedron]", "Co": "12 Pt (6 at 2.76 and 6 at 2.77 Å) [cuboctahedron]", "Pt1": "4 Fe at 2.64 to 2.78 Å, 7 Pt at 2.68 to 2.83 Å and 1 Co at 2.77 Å [cuboctahedron]", "Pt2": "5 Fe at 2.66 to 2.76 Å, 6 Pt at 2.68 to 2.83 Å and 1 Co at 2.76 Å [cuboctahedron]"}, "shortest_distances_of_other_pairs_Å": {"Fe–Co": 3.86}, "lowest_mixture_of_other_formulas": [{"formula": "FePt3", "space_group": "Pm-3m", "share_of_atoms": 0.526, "formation_energy_eV_per_atom": -0.297, "structure_is_from": "the Materials Project"}, {"formula": "FePt", "space_group": "P4/mmm", "share_of_atoms": 0.263, "formation_energy_eV_per_atom": -0.341, "structure_is_from": "the Materials Project"}, {"formula": "FeCoPt2", "space_group": "P4/mmm", "share_of_atoms": 0.21, "formation_energy_eV_per_atom": -0.293, "structure_is_from": "OQMD"}], "energy_above_that_mixture_meV_per_atom": 51}, "run_times": {"relaxation_and_ground_state": ["The learned potential PET-OMat, first guess at the structure, which DFT may not use (19 atoms): 8 s on 4 vCPUs (AMD EPYC).", "Our DFT code, r²SCAN single point, 2 runs (19 atoms): 27 s (135 k-points, light settings) and 56 s (32 k-points, spin-polarised) on 4 vCPUs (Intel Xeon).", "Our DFT code, r²SCAN single point, 15 runs (spin-polarised): from 32 s (19 atoms, 135 k-points, light settings) to 17 min (76 atoms, 64 k-points, light settings) on 16 vCPUs (Intel Xeon), summing to 36 min.", "Our DFT code, r²SCAN relaxation, 3 runs (19 atoms, 175 k-points, spin-polarised): from 62 s (6 steps) to 2.0 min (5 steps) on 16 vCPUs (Intel Xeon), summing to 4.6 min.", "Our DFT code, r²SCAN single point with band energies (19 atoms, 392 k-points, bands at 154 k-points, spin-polarised): 3.1 min on 16 vCPUs (Intel Xeon).", "Our DFT code, r²SCAN single point with density of states (19 atoms, 80 k-points, 640-point k-mesh for the density of states, spin-polarised): 72 s on 16 vCPUs (Intel Xeon).", "Our DFT code, r²SCAN+SOC single point with density of states (19 atoms, 80 k-points, 640-point k-mesh for the density of states): 4.4 min on 16 vCPUs (Intel Xeon).", "Together these used 13 vCPU-hours."]}}